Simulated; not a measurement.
{"formula": "Y2Ni4As3P", "space_group": "P-4m2", "property": "orbital make-up of the electronic states", "method": {"name": "r²SCAN, with Löwdin's projections of the states", "program": "our DFT code", "known_error": "In our tests on 61 crystals, our DFT code and VASP agreed within 0.05 eV on a centre and 1 point on a share nine times in ten, but another choice of orbitals often changes a share by 10 to 60% of itself, and typically moves a centre by 0.1 eV, or by 0.3 for an early metal's d and 0.7 for a metal's p."}, "notes": ["Our DFT code projects the states on free atoms' orbitals, made orthogonal by Löwdin's method, and our own script averages over energy, so counts and shares are approximate.", "A shell's centre is the mean energy of the middle 80% of its filled states, over all its element's atoms, and its marks are the means around their 10% and 90% points. Its count includes its share of the bonds, so a formally empty shell has one too.", "Energies are from the Fermi level, and states are counted down to −12 eV, or −17 for Y 4d, As 4s, As 4p and P 3p. A shell may have gaps between its marks, so its centre is a mean and needn't be a level. Weight in a distant band can pull a mark far out, and the centre too.", "Densities of states are of both spins, and are converged to about 5%, except beside narrow peaks and in dips. Those at the Fermi level are averaged over about 0.1 eV, so beside a steep edge they take in its tail.", "The rest of the states lies in shells that aren't named, such as most elements' outer s, or in no orbital, as between the atoms. Most metals' empty p shells aren't projected on, so their neighbours' counts and shares take in part of that weight.", "The d shell of Y is wide enough to take in part of the neighbours' states, so its weight in the filled states and at the Fermi level can be too high."], "structure": {"cell": {"a": 4.1, "c": 9.21}, "sites": [["Y", "2g", 0, 0.5, 0.2534], ["Ni", "1a", 0, 0, 0], ["Ni", "1b", 0.5, 0.5, 0], ["Ni", "2g", 0, 0.5, 0.613], ["As", "1c", 0.5, 0.5, 0.5], ["As", "2g", 0, 0.5, 0.8676], ["P", "1d", 0, 0, 0.5]], "relaxed_in": "r²SCAN", "starting_structure": "a calculated one from the Alexandria database"}, "values": {"filled_shells": {"Y 4d": {"electrons_per_atom": 2.2, "centre_eV": -3.4, "lower_mark_eV": null, "upper_mark_eV": -0.6}, "Ni 3d": {"electrons_per_atom": 8.9, "centre_eV": -2.4, "lower_mark_eV": -4.5, "upper_mark_eV": -1.0}, "As 4s": {"electrons_per_atom": 1.6, "centre_eV": -12.25, "lower_mark_eV": -13.6, "upper_mark_eV": -7.5}, "As 4p": {"electrons_per_atom": 3.8, "centre_eV": -4.64, "lower_mark_eV": -6.7, "upper_mark_eV": -1.5}, "P 3p": {"electrons_per_atom": 3.7, "centre_eV": -4.85, "lower_mark_eV": -7.8, "upper_mark_eV": -1.5}}, "states_at_the_fermi_level_per_eV_per_atom": 0.32, "mean_states_per_eV_per_atom_in_ranges_from_the_fermi_level": {"−1.5 to 0 eV": 0.62, "−0.3 to 0 eV": 0.37, "0 to 0.3 eV": 0.33, "0 to 1.5 eV": 0.31}, "shares_at_the_fermi_level_percent": {"Ni 3d": 50, "As 4p": 20, "Y 4d": 17, "P 3p": 5, "As 4s": 2, "the rest": 6}, "states_at_the_fermi_level_per_eV_per_atom_of_its_element": {"Y 4d": 0.28, "Ni 3d": 0.4, "As 4s": 0.019, "As 4p": 0.22, "P 3p": 0.15}}, "ground_state": {"method": "r²SCAN", "program": "our DFT code", "energy_above_hull_meV_per_atom": 77, "magnetic_order": "none"}, "notes_on_the_results": {"notes": ["Part of Y 4d lies far down, among the s bands, which pull its lower mark down to −10.1 eV, so that isn't given as a value.", "Within 1.5 eV of the Fermi level the density of states, per eV and atom and averaged over about 0.1 eV, is highest (0.99) at the lower end of that range. Within 1.5 eV of the Fermi level it is lowest (0.18) at +1.15 eV."]}, "run_times": {"this_property": ["Our DFT code, r²SCAN single point with density of states (10 atoms, 324 k-points, 1,792-point k-mesh for the density of states): 30 s on 16 vCPUs (AMD EPYC)."]}}